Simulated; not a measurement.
{"formula": "Cs4KLiFe2F12", "space_group": "R-3m", "property": "Bader charges", "method": {"name": "r²SCAN+U (U = 2.5 eV on Fe), with Bader's analysis of the density", "program": "our DFT code", "known_error": "In our tests on over 100 crystals, our DFT code's and VASP's mean charges of an element differed by 0.01 e in the median, and by about 0.3 e at most, in perchlorates, where our DFT code's match a calculation with all the electrons."}, "notes": ["A Bader charge is not an oxidation state: in a salt it's usually smaller, and in an alloy it also counts how the atoms share the space.", "Our own script averages the atoms' charges, and gives any maximum of the density on a bond between two like atoms of a non-metal or metalloid to those atoms.", "The remaining notes are on the crystal's structure and ground state.", "In our tests on five chlorides and bromides, the gap in r²SCAN with a U was up to 1.5 eV too narrow. We have tested no fluoride, whose gap may be several eV too narrow.", "r²SCAN+U can choose the wrong magnetic order, or give one to a crystal that really has none."], "caution": "The crystal's structure or ground state is in some doubt; see the notes after the results.", "structure": {"cell": {"a": 6.344, "c": 30.877}, "sites": [["Cs", "6c", 0, 0, 0.1333], ["Cs", "6c", 0, 0, 0.2855], ["K", "3a", 0, 0, 0], ["Li", "3b", 0, 0, 0.5], ["Fe", "6c", 0, 0, 0.4159], ["F", "18h", 0.1384, 0.8616, 0.4565], ["F", "18h", 0.1457, 0.8543, 0.6184]], "relaxed_in": "r²SCAN+U (U = 2.5 eV on Fe)", "starting_structure": "a calculated one from the Materials Project"}, "values": {"mean_charges_e": {"Cs": 0.93, "K": 0.89, "Li": 0.91, "Fe": 2.11, "F": -0.81}, "mean_basin_volumes_Å3": {"Cs": 34.3, "K": 17.8, "Li": 2.9, "Fe": 7.2, "F": 15.5}}, "ground_state": {"method": "r²SCAN+U", "program": "our DFT code", "energy_above_hull_meV_per_atom": 0, "magnetic_order": "antiferromagnetic", "kind_of_order_is_decided_in_this_method": false}, "notes_on_the_results": {"notes": ["The remaining notes are on the crystal's structure and ground state.", "The magnetic order is undecided, since the lowest states are too close to rank with confidence.", "The gap depends on the order: in r²SCAN+U and on the same k-points, another state, with a net moment of 10.0 μB per formula unit, has a gap that is 0.08 eV narrower."]}, "run_times": {"this_property": ["Our DFT code, r²SCAN+U single point with Bader charges (20 atoms, 108 k-points, spin-polarised): 26 s on 16 vCPUs (AMD EPYC)."]}}